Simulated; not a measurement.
{"film": "Ru", "face": "Ru(10-11)", "precursor": "Ru(chd)(CO)3", "co_reactants": ["H2"], "abbreviations": {"chd": "1,3-cyclohexadiene, C6H8", "C6H6": "benzene, C6H6"}, "about": "A calculated cycle of thermal atomic layer deposition (ALD), in growth on one face of the film itself, so it says nothing of nucleation on another material. Its values are calculated, and use a measurement only where they say so. The precursor and the process may never have been tried, and volatility wasn't calculated. * marks an adsorbed species, (g) a gas and (s) a solid. Formulas show which atoms are joined, and no multiple bonds.", "caveat": "In rev-vdW-DF2's tests of this slab with Cl, CO and an adatom, a finer k-mesh than the energies' moved an energy of adsorption by up to 0.02 eV (1.0%), a wider cell (where the site was the same) by 0.008 eV (0.4%), and more held layers by 0.09 eV (4.8%), where the percentages are of those energies' mean size.", "series": ["Thermal ALD on Ru(10-11) with H2, in which the metal's precursor changes", "Thermal ALD on Ru(10-11) from Ru(chd)(CO)3, in which the co-reactant changes", "Thermal ALD from Ru(chd)(CO)3 and H2, in which the film or its face changes"], "conditions": "Ru(chd)(CO)3 at 10 Pa for 2 s, then H2 at 100 Pa for 10 s, each followed by 5 s in vacuum.", "method": {"slab": "The slab was cut from the crystal at rev-vdW-DF2's lattice (a = 2.711, c = 4.276 Å), and is 6.5 Å thick, with its lowest 50% of atoms held. In rev-vdW-DF2 its surface energy is 10% above that of the lowest face that was tried, (0001).", "dft": "Plane-wave PAW DFT in our DFT code. Each adsorbed fragment and each step was calculated alone on a slab about 11 to 14 Å wide. Learned potentials proposed poses and paths, and rev-vdW-DF2 gave the structures and the adsorbates' harmonic vibrations. r²SCAN+rVV10, optB88-vdW and RPBE are single points on those. optB88-vdW is close kin to rev-vdW-DF2, so their agreement shows little. RPBE has no dispersion, and can leave a molecule unbound on those structures, which acts as a false barrier to its landing, so its kinetics means little for bulky precursors.", "network": "The steps were listed by rule: the loss of each ligand, the scissions of small fragments, chosen transfers of H and of ligands, and the ways to volatile products. A step outside that list may be faster. A metal complex or silane that any of our cycles doses is taken only in the pose in which it lands, even where a step makes it on the face. Some have a form that is lower by 0.2 to about 2 eV, so such a step can be far too slow. A larger ligand breaks down only by the one or two routes that a rough search with the learned potential PET-MAD found easiest, and takes H in one order. That choice matters: for one Ru precursor, adding other cycles' carbon fragments cut the growth 7 to 600 times, and the precursor's own deposition thousands of times.", "rates": "Harmonic transition-state theory, on the adsorbates' own modes less a saddle's lowest, with those under 50 cm⁻¹ raised to that, and ideal gases with their full entropy. There's no tunnelling, and equivalent paths count once. Diffusion and a molecule's landing in its adsorbed state are assumed to have no barrier. An atom joins or leaves a solid, with no barrier, as a bare adatom. On a flat face a lone one usually lies well above the solid, so the last ligand may leave more easily at a real step or island. A metal atom can also do so with one of the face's O, as at a kink, and in a further run with one halogen. Either can give etching, which may or may not be real. Where DFT's layers of a compound film's own elements, or of Al or Zn, gather into islands, atoms also pass straight between those and the solids, which can speed etching as well as growth, though a step's values are a lone adatom's. Other atoms first have to leave theirs.", "simulation": "Our own mean-field rate equations, with 15 sites a nm² and nothing fitted to measurements, ran from the clean face for up to 100 cycles. Residues can go on building up for thousands, so even a growth that isn't marked as still changing may later fall, or stop. By-products never return, one with a metal, Si or B but no C or H leaves no faster than its vapour pressure in that functional allows (where it isn't also a reactant, and the calculated solids and 100 Pa of O2 can make it up; RPBE's is often many powers of ten above the others', and can give false etching), and the face keeps its structure. In a cycle, residues stay on top and block the face, and a solid that their chemical potentials favour is only noted. The precursor was also run by itself, on the steps that all its cycles on this face share, and once more with its metal's carbides, nitrides, oxides and phosphides free to grow and one atomic layer of the film within reach. Any carbon of its own can also become graphite, with no barrier, in a third such run, and in no other. In those three its own O, and its N except on a nitride, are crowded as its other fragments are. No other solid has a surface of its own, so the model can miss the growth of an oxide that ends a real window. The cycles ended sooner only where they repeated exactly, or were very slow to integrate. Any others are marked as still changing if their deposit varied by over 5% plus 0.005 atoms a nm² in the last 30, unless they swing. A swing's mean can depend on the time steps. Bare foreign adatoms that are under 1e-20 a site name no solid, unless the face also holds islands of them, or bare carbon chains.", "crowding": "A fragment's binding weakens as in DFT's layers of it, or of one with the same two or more atoms other than H, and steeply beyond the densest, which a small cell can make too sharp for a large ligand. Any other, and NH3, is raised by the layer's spreading pressure times its van der Waals footprint, and if it's volatile by at most its binding. Any attraction in DFT's layers is left out, unless single atoms gather into islands. A gas with a calculated vapour pressure counts as volatile above 1e-4 Pa, a sharp switch that can itself start or stop the growth. Only this cycle's own layers lend their curves, so another cycle on this face may crowd the same fragment differently. A molecule that may lie on top of the layer takes almost no room, so one that evaporates slowly can pile up past a layer. A metal complex's saddle is raised as its reactants are, and any other by the mean of its two sides. There are no hydrogen bonds between unlike species, so NH3 and H2O are hindered too much. In 5678 of our rev-vdW-DF2 calculations of a fragment or a saddle in a layer of another, made after this rule was chosen, the mean rise was 0.52 eV, and 0.80 eV by this rule, whose mean error was 0.50 eV (77% of the rises' mean size). 40% of those layers were of O, CO, Cl or F, and 75% on pure metals. A full layer can jam, since a step's products need their whole size in it, which can give a false lack of growth. Growth can be very sensitive to those sizes: making one residue 7% smaller cut one cycle's a hundredfold, and giving fragments that differ only in H their own sizes, in place of one, moved some onsets by over 200 K, in several functionals alike. The model also assumes that H crowds only H, that bare metal atoms crowd only each other, that a co-reactant's own O, N, halogen, Si, B, Al or Zn species crowd only each other (but for O beside a halide or oxide precursor), and that all the rest crowd each other. In DFT's layers those groups do crowd each other. The assumption stands in for a real layer's defects and for reactions on top of it, so the groups' amounts can add up to more than a real face holds. One further run has a single group. Where a layer was calculated in two cells, and its lone fragment binds more strongly in the wider one than in the narrower, that gain is left out, as is any smaller repulsion."}, "checks_against_measurements": ["This model missed our pass mark against published processes (70% of each outcome right, and temperatures within 50 K, better than guessing their median and 75% in order). So did an earlier version, whose cases guided its changes. It ran at its own doses, on flat faces, and is fitted to no case, but wasn't built blind to any. Growth counted, self-limited or not, at any temperature that the paper tried, unless one foreign solid stayed favoured. The figures are rev-vdW-DF2's. Its new cases are too few for a pass. Of 6 processes that grew the metal, it grew it in 3, but all of those are just old cases with one more dose. In 6 that grew an oxide or a nitride, it grew no metal, but nothing else either. For 7 precursors, its temperatures of decomposition were a mean 219 K from the published ones (42% of the absolute temperature; +162 K with its sign), or 120 K (23%; +40 K) if their carbon can become graphite, against 85 K for guessing their median. Many of the published ones are only upper bounds, and one is disputed. On the old cases, which are no test of the changes, it grew the metal in 19 of the 24 that did (RPBE in 4, and rev-vdW-DF2 in 2 if every adsorbate crowds every other), and wrongly in 3 of the 11 that didn't. It was off by 78 K (16%; +58 K) in 18 lowest reported temperatures of growth, against 47 K for guessing, and by 267 K (50%; +255 K) in 8 of decomposition, or 126 K (24%; +37 K) with graphite, against 86 K. Temperatures outside 50 to 650 °C count as those ends, and without graphite 9 of the 15 precursors didn't decompose below 650 °C. Most of the processes that grew the metal burn the ligands of Ru, Rh or Ir, and none confirms the model's growth from a chloride, or of a silicide or an aluminide.", "The model also missed our pass mark on published processes for Co, Cu, Ni, Pt, W and four nitrides, with no silicide or aluminide among them. They were listed beforehand, but the model was then changed after runs on closely related cycles, and a few weren't calculated. In rev-vdW-DF2 it grew the metal in 13 of 15 that did (7 if every adsorbate crowds every other, and 4 in RPBE), though two of those were only a Cu precursor's own decomposition. The count stayed at 13 until more of nitrogen's steps were added, which made it 14, but that came after these results had been seen, so the gain is no test. It grew the metal in just 2 of 12 more that had been set aside as poorer tests. It grew a conducting nitride in 2 of 10 that did, and only from 450 °C. Of 28 that gave an oxide, another nitride or nothing, it wrongly grew the conductor in 11 (4 with that crowding), and nothing in 14. With O₂ or O₃ as the only co-reactant, all 12 processes of Co, Cu, Ni and W really gave oxides, but it gave the metal in 7. It was off by a mean 122 K (23% of the absolute temperature; +89 K with its sign) in 11 lowest reported temperatures of growth, most of all on the nitrides, against 79 K for guessing their median. In 11 temperatures of decomposition, many only bounds and none on Cu or Ni, it was off by 264 K (51%; +264 K), or 135 K (26%; +84 K) with graphite, against 66 K. Those figures count as 650 °C the 2 that didn't grow below that, and the 7 that didn't decompose (1 with graphite).", "Against the tabulated enthalpies of 26 whole reactions of 12 precursors (halides, carbonyls and RuO₄), for each molecule of precursor, the mean absolute error was 1.57 eV (47% of the mean size) in rev-vdW-DF2, 1.59 (47%) in r²SCAN+rVV10, 1.94 (57%) in optB88-vdW and 1.76 (52%) in RPBE. Every one was too far uphill in every method, so the methods' spread doesn't show this error. VASP repeated three of them in all but RPBE, and was a further 0.05 to 0.36 eV uphill (2% to 13% of the error). In rev-vdW-DF2, 93 differences between them of over 0.3 eV (5.1 on average) were 15% off, and 95% had the right sign. So rev-vdW-DF2 missed our pass mark (0.5 eV and 15%). For 3 that burn two precursors' ligands, the mean absolute error was 5.53 eV (8.9% of the mean size) in rev-vdW-DF2, 4.46 (7.1%) in r²SCAN+rVV10, 5.67 (9.1%) in optB88-vdW and 4.88 (7.8%) in RPBE. So rev-vdW-DF2 missed our pass mark (the same).", "Against 15 barriers of small molecules on Ru, Rh, Ir and NiAl, derived from measurements (three are those of functionals that match molecular beams, one of them RPBE), the mean absolute error was 0.41 eV (46% of the mean size) in rev-vdW-DF2, 0.50 (55%) in r²SCAN+rVV10, 0.35 (39%) in optB88-vdW and 0.16 (18%) in RPBE. On average rev-vdW-DF2 put the 7 from the gas 0.56 eV (77%) too low, the 5 splittings on the surface 0.29 eV (31%) too low and the 3 recombinations 0.28 eV (22%) too high. In rev-vdW-DF2, 29 differences between them of over 0.2 eV (0.87 on average) were 58% off, and 86% had the right sign. So rev-vdW-DF2 missed our pass mark (0.2 eV and 25%, with differences under 50% off and 85% right in sign). RPBE met it. Trends between faces are barely tested. No measured case had a halogen, a precursor or a large ligand, or was on Mo or a silicide.", "Against 9 binding energies of H, O and small molecules on Ru, Rh and Ir, derived from measurements, the mean absolute error was 0.33 eV (29% of the mean size) in rev-vdW-DF2, 0.49 (43%) in r²SCAN+rVV10, 0.33 (29%) in optB88-vdW and 0.29 (25%) in RPBE. In rev-vdW-DF2, all of them were too strong. RPBE's error is mostly that of NH₃ and two alkanes, which it binds too weakly or not at all. In rev-vdW-DF2, 7 differences between them of over 0.2 eV (0.61 on average) were 25% off, and 100% had the right sign. So rev-vdW-DF2 missed our pass mark (0.2 eV and 25%, with differences under 50% off and 85% right in sign). Trends between faces are barely tested. No measured case had a halogen, a precursor or a large ligand, or was on Mo or a compound."], "this_network": {"fragments": 73, "steps": {"with a saddle": 96, "with no saddle on their lowest proposed path": 3, "with an estimated top": 2}, "layers": 11}, "how_steps_are_given": "Each functional's list is the reaction energy and the barrier (electronic, in eV), and log10 of the rate constant per second at 200, 300 and 400 °C. All are for the bare face, and count from reactants that lie apart, so crowding changes them. A rate is the constant times each reactant's coverage, and a landing's is for one site at its dose's pressure. The bonds and the prefactor are rev-vdW-DF2's, and the prefactor goes with the electronic barrier at 300 °C. The lists of fastest steps rank only scissions, chosen transfers and desorption, and not additions or most other reverse steps, which may be faster.", "cycle": {"simulation": "rev-vdW-DF2's at 75 °C", "outcome": "unlimited growth, with solid C favoured", "its last cycle's balance for each Ru atom, to two figures, without traces but with side reactions, which an endless supply of gas can make huge": "Ru(chd)(CO)3(g) → Ru(s) + C6H6(g) + 3 CO(g) + H2(g)", "doubt": "For its gases to leave at 75 °C, the model's crowding has to weaken their binding: C6H6's by at least 1.4 eV. On a real face they may stay, or react in another way.", "route": "One closed route along that cycle's net flows, for one unit of Ru. Others run beside it, so its net reaction needn't be the balance. On balance this route takes up no H2.", "net": {"reaction": "Ru(chd)(CO)3(g) → Ru(s) + C6H6(g) + 3 CO(g) + H2(g)", "electronic energy, and free energy at 200, 300 and 400 °C with each gas at 1 bar, in eV": {"rev-vdW-DF2": [2.6, -0.44, -0.99, -1.54], "r²SCAN+rVV10": [2.89, -0.15, -0.7, -1.25], "optB88-vdW": [2.48, -1.12, -1.66], "RPBE": [2.16, -0.88, -1.43, -1.98]}, "by_other_methods": {"about": "Enthalpy at 298 K, partly from measurement. The gases and the solid's free atoms are in each method, in Gaussians, with rev-vdW-DF2's vibrations. It has no spin–orbit coupling, whose lowering of a heavy atom would put deposition further downhill. No rate or simulation uses it. Against the tabulated enthalpies of 12 reductions of gaseous halides and oxides by H₂, the mean absolute error was 0.46 eV (20% of the mean size) in ωB97M-V, 0.55 (23%) in ωB97M(2) and 0.35 (15%) in CCSD(T). So ωB97M-V missed our pass mark (0.5 eV and 15%). On the 26 reactions by which the slabs' methods were checked, the mean absolute error was 0.72 eV (21% of the mean size) in ωB97M-V, 0.85 (25%) in ωB97M(2) and 0.32 (9.4%) in CCSD(T). On the 3 that burn ligands, the mean absolute error was 1.68 eV (2.7% of the mean size) in ωB97M-V, 1.68 (2.7%) in ωB97M(2) and 0.32 (2.1%) in CCSD(T) (on the 1 that gave a value). No scored case had Rh or Ir.", "enthalpy_at_25_°C_eV": {"CCSD(T)": 1.58, "ωB97M-V": 1.03, "ωB97M(2)": 2.01}}}, "doses": [{"dose": "Ru(chd)(CO)3", "sum": "Ru(chd)(CO)3(g) → Ru(s) + C6H6(g) + 3 CO(g) + 2 H*", "steps": [{"step": "Ru(chd)(CO)3(g) → Ru(chd)(CO)3*", "rev-vdW-DF2": [-4.48, 0.0, 3.7, 3.7, 3.6], "r²SCAN+rVV10": [-5.22, 0.0, 3.7, 3.7, 3.6], "optB88-vdW": [-4.17, 0.0, 3.7, 3.7, 3.6], "RPBE": [-1.57, 0.0, 3.7, 3.7, 3.6]}, {"step": "Ru(chd)(CO)3* → Ru(cyclo[CH2CHCHCHCHCH])(CO)3* + H*", "rev-vdW-DF2": [-0.83, 0.29, 11.1, 11.4, 11.7], "r²SCAN+rVV10": [-0.91, 0.31, 10.9, 11.3, 11.5], "optB88-vdW": [-0.8, 0.37, 10.3, 10.8, 11.1], "RPBE": [-0.74, 0.41, 9.9, 10.4, 10.8], "bonds_at_the_saddle": "C–H 1.50 Å", "log10_prefactor": 14.0}, {"step": "Ru(cyclo[CH2CHCHCHCHCH])(CO)3* → Ru(CO)3* + cyclo[CH2CHCHCHCHCH]*", "rev-vdW-DF2": [-0.22, 0.52, 7.9, 8.9, 9.6], "r²SCAN+rVV10": [-0.2, 0.6, 7.0, 8.1, 8.9], "optB88-vdW": [-0.18, 0.44, 8.8, 9.6, 10.2], "RPBE": [-0.15, 0.37, 9.5, 10.2, 10.7], "bonds_at_the_saddle": "Ru–C 2.64 Å", "log10_prefactor": 13.4}, {"step": "cyclo[CH2CHCHCHCHCH]* → C6H6* + H*", "rev-vdW-DF2": [-0.8, 0.26, 10.2, 10.6, 10.9], "r²SCAN+rVV10": [-0.92, 0.22, 10.6, 10.9, 11.1], "optB88-vdW": [-0.66, 0.37, 9.1, 9.7, 10.1], "RPBE": [-0.6, 0.42, 8.5, 9.2, 9.6], "bonds_at_the_saddle": "C–H 1.16 Å", "log10_prefactor": 12.9}, {"step": "C6H6* → C6H6(g)", "rev-vdW-DF2": [2.67, 2.67, -11.5, -6.5, -3.0], "r²SCAN+rVV10": [3.08, 3.08, -15.8, -10.0, -6.0], "optB88-vdW": [2.39, 2.39, -8.5, -4.0, -0.9], "RPBE": [0.83, 0.83, 8.2, 9.7, 10.8], "log10_prefactor": 17.0}, {"step": "Ru(CO)3* → Ru(CO)2* + CO*", "rev-vdW-DF2": [-0.7, 0.04, 12.7, 12.8, 12.9], "r²SCAN+rVV10": [-0.81, 0.02, 13.0, 13.1, 13.1], "optB88-vdW": [-0.61, 0.0, 13.0, 13.1, 13.1], "RPBE": [-0.59, 0.0, 13.0, 13.1, 13.1], "bonds_at_the_saddle": "Ru–C 2.80 Å", "log10_prefactor": 13.2}, {"step": "Ru(CO)2* → Ru(CO)* + CO*", "rev-vdW-DF2": [-0.04, 0.39, 9.2, 9.9, 10.4], "r²SCAN+rVV10": [0.04, 0.43, 8.7, 9.5, 10.1], "optB88-vdW": [-0.06, 0.31, 9.9, 10.5, 11.0], "RPBE": [-0.16, 0.25, 10.6, 11.1, 11.4], "bonds_at_the_saddle": "Ru–C 3.05 Å", "log10_prefactor": 13.3}, {"step": "Ru(CO)* → Ru* + CO*", "rev-vdW-DF2": [-0.08, 0.18, 10.7, 11.1, 11.4], "r²SCAN+rVV10": [-0.01, 0.2, 10.5, 10.9, 11.2], "optB88-vdW": [-0.09, 0.08, 11.8, 12.0, 12.1], "RPBE": [-0.09, 0.04, 12.2, 12.3, 12.4], "bonds_at_the_saddle": "Ru–C 2.91 Å", "log10_prefactor": 12.7}, {"step": "CO* → CO(g)", "times": "3", "rev-vdW-DF2": [2.19, 2.19, -6.9, -2.9, -0.2], "r²SCAN+rVV10": [2.37, 2.37, -8.8, -4.5, -1.5], "optB88-vdW": [2.07, 2.07, -5.6, -1.8, 0.7], "RPBE": [1.63, 1.63, -0.9, 2.0, 4.0], "log10_prefactor": 16.3}, {"step": "Ru* → Ru(s)", "reaction_energy_eV": {"rev-vdW-DF2": -0.82, "r²SCAN+rVV10": -0.86, "optB88-vdW": -0.75, "RPBE": -0.7}}]}, {"dose": "H2", "sum": "2 H* → H2(g)", "steps": [{"step": "2 H* → H2*, with no saddle by assumption", "note": "Many starts of H2* fell apart as they relaxed on the learned potential PET-MAD, so the simulation lets it split and rejoin with no saddle, beside any path that has one. DFT didn't test that.", "reaction_energy_eV": {"rev-vdW-DF2": 0.81, "r²SCAN+rVV10": 0.92, "optB88-vdW": 0.74, "RPBE": 0.74}}, {"step": "H2* → H2(g)", "rev-vdW-DF2": [0.53, 0.53, 9.0, 9.9, 10.5], "r²SCAN+rVV10": [0.68, 0.68, 7.4, 8.6, 9.4], "optB88-vdW": [0.47, 0.47, 9.6, 10.4, 10.9], "RPBE": [0.32, 0.32, 11.3, 11.8, 12.1], "log10_prefactor": 14.6}]}]}, "competing_reactions": {"fastest_steps_of_each_reactant_and_ligand": {"Ru(chd)(CO)3*": [{"step": "Ru(chd)(CO)3* → Ru(cyclo[CH2CHCHCHCHCH])(CO)3* + H*", "values": "as above"}, {"step": "Ru(chd)(CO)3* → Ru(chd)(CO)2* + CO*", "note": "Its lowest proposed path had no saddle. Any further barrier is the height of a pose on that path over the lowest one.", "rev-vdW-DF2": [0.17, 10.9, 11.3, 11.5], "r²SCAN+rVV10": [-0.53, 0.29, 9.6, 10.2, 10.6], "optB88-vdW": [0.1, 11.6, 11.9, 12.0], "RPBE": [-0.86, 0.0, 12.8, 12.8, 12.8], "log10_prefactor": 12.8}, {"step": "Ru(chd)(CO)3* → Ru(CO)3* + chd*", "rev-vdW-DF2": [-0.37, 9.7, 10.2, 10.6], "r²SCAN+rVV10": [-0.4, 0.29, 9.6, 10.1, 10.5], "optB88-vdW": [-0.3, 0.21, 10.5, 10.9, 11.1], "RPBE": [-0.23, 0.16, 10.9, 11.2, 11.4], "bonds_at_the_saddle": "Ru–C 2.75 Å", "log10_prefactor": 12.7}, {"step": "Ru(chd)(CO)3* → Ru(chd)(CO)3(g)", "rev-vdW-DF2": [4.48, 4.48, -28.7, -20.2, -14.3], "r²SCAN+rVV10": [5.22, 5.22, -36.5, -26.7, -19.8], "optB88-vdW": [4.17, 4.17, -25.4, -17.5, -12.0], "RPBE": [1.57, 1.57, 2.3, 5.3, 7.5], "log10_prefactor": 19.2}], "H2*": [{"step": "H2* → 2 H*", "rev-vdW-DF2": [-0.81, 0.03, 13.0, 13.1, 13.1], "r²SCAN+rVV10": [-0.92, 0.02, 13.0, 13.1, 13.1], "optB88-vdW": [-0.74, 0.05, 12.9, 12.9, 12.9], "RPBE": [-0.74, 0.04, 13.0, 13.0, 13.0], "bonds_at_the_saddle": "H–H 1.07 Å", "log10_prefactor": 13.3}, {"step": "H2* → H2(g)", "values": "as above"}], "chd*": [{"step": "chd* → cyclo[CH2CHCHCHCHCH]* + H*", "rev-vdW-DF2": [-0.67, 0.0, 13.0, 13.1, 13.1], "r²SCAN+rVV10": [-0.71, 0.03, 13.0, 13.1, 13.1], "optB88-vdW": [-0.68, 0.0, 13.0, 13.1, 13.1], "RPBE": [-0.65, 0.0, 13.0, 13.1, 13.1], "bonds_at_the_saddle": "C–H 1.39 Å", "log10_prefactor": 13.1}, {"step": "chd* → chd(g)", "rev-vdW-DF2": [2.73, 2.73, -10.9, -5.7, -2.2], "r²SCAN+rVV10": [3.18, 3.18, -15.7, -9.7, -5.5], "optB88-vdW": [2.5, 2.5, -8.4, -3.7, -0.4], "RPBE": [0.89, 0.89, 8.7, 10.4, 11.6], "log10_prefactor": 18.3}], "CO*": [{"step": "CO* → C* + O*", "rev-vdW-DF2": [-0.78, 1.51, -3.3, -0.5, 1.4], "r²SCAN+rVV10": [-0.95, 1.5, -3.2, -0.5, 1.4], "optB88-vdW": [-0.69, 1.59, -4.1, -1.3, 0.8], "RPBE": [-0.52, 1.73, -5.6, -2.5, -0.3], "bonds_at_the_saddle": "C–O 1.76 Å", "log10_prefactor": 12.7}, {"step": "CO* → CO(g)", "values": "as above"}]}, "the_precursor_alone": {"about": "One dose and purge of the precursor on the clean face at 400 °C, in rev-vdW-DF2's simulation.", "gases_given_off_less_taken_up_per_nm2": {"CO(g)": 190000, "Ru(chd)(CO)3(g)": -64000, "H2(g)": 64000, "C6H6(g)": 64000, "chd(g)": 310}, "left_on_each_nm2": {"CCHCHC*": 4.4, "C2*": 0.094}, "one_of_its_routes": "Ru(chd)(CO)3(g) → Ru(s) + C6H6(g) + 3 CO(g) + H2(g)", "steps": [{"step": "Ru(chd)(CO)3(g) → Ru(chd)(CO)3*", "values": "as above"}, {"step": "Ru(chd)(CO)3* → Ru(cyclo[CH2CHCHCHCHCH])(CO)3* + H*", "values": "as above"}, {"step": "Ru(cyclo[CH2CHCHCHCHCH])(CO)3* → Ru(CO)3* + cyclo[CH2CHCHCHCHCH]*", "values": "as above"}, {"step": "cyclo[CH2CHCHCHCHCH]* → C6H6* + H*", "values": "as above"}, {"step": "C6H6* → C6H6(g)", "values": "as above"}, {"step": "Ru(CO)3* → Ru(CO)2* + CO*", "values": "as above"}, {"step": "Ru(CO)2* → Ru(CO)* + CO*", "values": "as above"}, {"step": "Ru(CO)* → Ru* + CO*", "values": "as above"}, {"step": "CO* → CO(g)", "times": "3", "values": "as above"}, {"step": "2 H* → H2*, with no saddle by assumption", "values": "as above"}, {"step": "H2* → H2(g)", "values": "as above"}, {"step": "Ru* → Ru(s)", "values": "as above"}]}, "by_thermodynamics": {"about": "Each reactant's most favourable overall reaction by itself or with the film, whatever its rate, among the calculated solids and this network's gases, by rev-vdW-DF2's free energy at 300 °C.", "Ru(chd)(CO)3": {"reaction": "Ru(chd)(CO)3(g) → Ru(s) + 11/2 C(s) + 3/2 CO2(g) + 2 CH4(g)", "electronic energy, and free energy at 200, 300 and 400 °C with each gas at 1 bar, in eV": {"rev-vdW-DF2": [-3.62, -4.99, -5.26, -5.51], "r²SCAN+rVV10": [-3.72, -5.1, -5.36, -5.61], "optB88-vdW": [-3.59, -4.96, -5.23, -5.48], "RPBE": [-2.92, -4.29, -4.55, -4.81]}, "agreement": "The functionals agree on the sign at 300 °C, where they differ by up to 0.81 eV, or 16% of its mean size."}, "H2": "none"}, "decomposition_in_the_gas": {"method": "Single points in Gaussian bases in our DFT code, on PBE0-D3(BJ) structures, for the single steps that a search with the learned potential OrbMol-v2 found likeliest. Saddles have transition-state theory's rates, and bonds that break without one a ceiling, from rejoining at every collision. The rates are for 10 Pa of the vapour in 100 Pa of N2, and are forward ones alone, so less is lost where the products rejoin. Surfaces, chains and routes of several steps aren't counted, and can be far faster. Against 5 measured rates of silanes' and aluminium alkyls' eliminations at high pressure, the rates were off by a mean factor of 18.1 in ωB97M-V, 19.8 in PBE0-D3(BJ) and 86.0 in r²SCAN-D4. As free-energy barriers, in ωB97M-V, 8 differences between them of over 0.2 eV (0.68 on average) were 29% off, and 100% had the right sign. So ωB97M-V missed our pass mark (tenfold, with differences under 50% off and 85% right in sign). No transition metal's rate was checked, nor the slowing at low pressure. These rates aren't in the simulation.", "Ru(chd)(CO)3": {"fastest_at_400_°C": "Ru(chd)(CO)3 → Ru(chd)(CO)2 + CO", "doubts": ["A cyclic diene can pass its hydrogens to the metal and on to another ligand, or lose them as H2, in several steps, which the total lacks."], "log10 of a ceiling on the calculated channels' forward rate per second at 200, 300 and 400 °C": {"ωB97M-V": [0.9, 4.0, 5.7], "PBE0-D3(BJ)": [-1.1, 2.3, 4.6], "r²SCAN-D4": [-1.6, 1.9, 4.3], "ωB97M(2)": [-0.6, 2.7, 4.9], "CCSD(T)": [0.6, 3.7, 5.6]}}, "H2": {"fastest_at_400_°C": "H2 → 2 H", "log10 of a ceiling on the calculated channels' forward rate per second at 200, 300 and 400 °C": {"ωB97M-V": [-39.8, -31.6, -25.8], "PBE0-D3(BJ)": [-38.0, -30.1, -24.5], "r²SCAN-D4": [-39.4, -31.3, -25.6], "ωB97M(2)": [-39.8, -31.6, -25.8], "CCSD(T)": [-40.2, -31.9, -26.1]}}}}, "simulated_growth": {"about": "Simulated every 25 °C. Growth is the metal's atoms a nm² in the last cycle, and counts from 0.15. It's unlimited, as in chemical vapour deposition, if it's over 30 or if a dose of the precursor by itself still deposits over a quarter as much after 200 to 1,900 s of it, on the shared steps, which lack any traps or routes that this cycle's add. That deposit may then still be changing, by tenfold or more. What one reactant deposits otherwise is named at about that share, and etching is a net loss of the metal. Such rates assume an endless supply of gas. Self-limited growth needn't be saturated, since the cycle may clear the residues that stop a reactant by itself. A window is where growth is self-limited, the metal's share of the deposit is within 9 at.% of the film's, the precursor doesn't go on depositing with its residues, and no foreign solid is named. One is named only if it's favoured at the end of every dose (in unlimited growth, of the precursor's), among the elements and the incomplete set of compounds, nearly all binary, that were calculated. The face also has to hold over one atom a nm² of each of its foreign elements, even if only in whole ligands, so a solid may be favoured within a window too. Of several, the one that gains most for each of its atoms is named, though another may be more stable. Where the cycles swing, and no solid passes that test in all of them, one that passes it in over half of them is named. Wherever growth passed those tests as self-limited, up to five cycles were also run with the precursor's dose 100 times as long, and likewise with that of any co-reactant with Al or Zn. The precursor's part of a deposit is its metal, and that co-reactant's is all the rest. Unless that part was then under 4.5 atoms a nm², or under 7.5 times the usual growth, whole runs followed with the dose 10 and 100 times as long, and one that swings gives its mean. A rise from one length to the next is steep if each usual dose's length adds over 0.15 atoms a nm², and over a quarter of the usual growth. Growth doesn't count as self-limited where that part passes 45 atoms a nm² (80 for the precursor on a metal, with a co-reactant of Si or B, or with one of Al or Zn where the precursor alone deposits under 0.15) with or after a steep rise, even if it then levels off. Where the hundredfold dose gave under 45, but over 13.5 and over 22.5 times the usual growth, a dose 1,000 times as long was run too, which counts only if its own rise is steep. All those runs start from the clean face, which a longer dose can poison sooner, so a rise can be missed. The amounts are given up to 400 °C, and not for the further runs. All four functionals put every checked deposition from a halide, a carbonyl or RuO4 too far uphill, by about half of its enthalpy's mean size, so a lack of growth, or etching, may be false even where they agree.", "doubt": "As the precursor lands, a ligand already lets go of much of its hold on the metal, so its binding includes that, and its first barriers aren't those of the whole molecule. Whether a search finds such a form is partly chance, and can make similar precursors' binding differ by over 2 eV. The precursor's carbon has no sink in the model's main runs, so any that stays shuts the face, and limits the growth by assumption. A lack of deposition by the precursor alone, or a window's upper end, is therefore no sign that it's stable. In the other limit, if its carbon can also become graphite with no barrier, which may be too easy, the precursor alone first goes on depositing at 75 °C in rev-vdW-DF2. Only bare C atoms and chains become graphite, so any other fragments can jam the face, and delay that by over 100 K. Growth counts as self-limited at 250 to 275 and 375 to 650 °C in RPBE, though it's unlimited at a lower temperature. Only thresholds tell the two apart, so it may still rise in step with the dose. ", "rev-vdW-DF2": {"outcomes": {"50 °C": "no growth of Ru", "75 to 650 °C": "unlimited growth, with solid C favoured"}, "°C": [100, 150, 200, 250, 300, 350, 400], "Ru in a cycle": [2.2, 86, 1700, 14000, 79000, 57000, 4200], "Ru from the precursor alone, with no sink for its carbon": [2.2, 86, 1700, 18000, 77000, 1.0, 0], "Ru from the precursor alone, if its residues can form solids, and its carbon graphite, with no barrier": [2.2, 86, 1700, 18000, 110000, 130000, 120000], "still_changing_in_the_last_cycle": "350 °C", "where_the_layer_swings_from_cycle_to_cycle_so_that_the_last_ones'_mean_is_given": "500 to 600 °C", "C left in broken ligands by its first dose": [0, 0, 0, 0.013, 0.65, 8.9, 18], "at_50_°C_where_the_cycles_give_no_growth": {"left_on_each_nm2": {"CO*": 10, "H*": 9.4}, "most_limiting_step": "CO* → CO(g), in the dose and purge of H2. Its barrier on the bare face is 2.19 eV. Made ten times faster both ways, it raises the growth a few cycles later from 0.058 to 0.2, the most of 6 tried that pile up no residue. Over the last 20 of 200 more cycles the mean growth is 0.2 with that haste, and 0.058 without."}}, "r²SCAN+rVV10": {"outcomes": {"50 to 75 °C": "no growth of Ru", "100 to 650 °C": "unlimited growth, with solid C favoured"}, "°C": [100, 150, 200, 250, 300, 350, 400], "Ru in a cycle": [0.32, 12, 300, 3700, 23000, 98000, 120000], "Ru from the precursor alone, with no sink for its carbon": [0.27, 12, 300, 4000, 30000, 73000, 0], "Ru from the precursor alone, if its residues can form solids, and its carbon graphite, with no barrier": [0.27, 12, 300, 4000, 32000, 120000, 120000], "C left in broken ligands by its first dose": [0, 0, 0, 0.0058, 0.08, 1.6, 11], "at_75_°C_where_the_cycles_give_no_growth": {"left_on_each_nm2": {"H*": 12, "CO*": 11}, "most_limiting_step": "CO* → CO(g), in the dose and purge of Ru(chd)(CO)3. Its barrier on the bare face is 2.37 eV. Made ten times faster both ways, it raises the growth a few cycles later from 0.025 to 0.16, the most of 6 tried that pile up no residue. Over the last 20 of 200 more cycles the mean growth is 0.16 with that haste, and 0.025 without."}}, "optB88-vdW": {"outcomes": {"50 °C": "no growth of Ru", "75 °C": "unlimited growth", "100 to 550 °C": "unlimited growth, with solid C favoured", "575 °C": "the equations couldn't be integrated", "600 to 650 °C": "unlimited growth, with solid C favoured"}, "°C": [100, 150, 200, 250, 300, 350, 400], "Ru in a cycle": [4.0, 160, 2800, 23000, 97000, 96000, 7300], "Ru from the precursor alone, with no sink for its carbon": [4.0, 160, 2900, 28000, 99000, 5.4, 0], "Ru from the precursor alone, if its residues can form solids, and its carbon graphite, with no barrier": [4.0, 160, 2900, 28000, 110000, 130000, 120000], "C left in broken ligands by its first dose": [0, 0, 0, 0, 0.21, 8.8, 18], "at_50_°C_where_the_cycles_give_no_growth": {"left_on_each_nm2": {"CO*": 10, "H*": 4.6}, "most_limiting_step": "CO* → CO(g), in the dose and purge of Ru(chd)(CO)3. Its barrier on the bare face is 2.07 eV. Made ten times faster both ways, it raises the growth a few cycles later from 0.098 to 0.32, the most of 7 tried that pile up no residue. Over the last 20 of 200 more cycles the mean growth is 0.32 with that haste, and 0.098 without."}}, "RPBE": {"outcomes": {"50 to 125 °C": "unlimited growth", "150 to 225 °C": "unlimited growth, with solid C favoured", "250 to 275 °C": "self-limited growth", "300 to 325 °C": "no growth of Ru, with solid C favoured", "350 °C": "growth, with solid C favoured; the deposit rises steeply with a longer dose of Ru(chd)(CO)3, to several layers", "375 to 500 °C": "self-limited growth, with solid C favoured", "525 to 650 °C": "self-limited growth"}, "°C": [100, 150, 200, 250, 300, 350, 400], "Ru in a cycle": [17, 300, 1900, 16, 0.13, 0.15, 6.8], "Ru from the precursor alone, with no sink for its carbon": [17, 300, 0.77, 0.23, 0.014, 0.14], "Ru from the precursor alone, if its residues can form solids, and its carbon graphite, with no barrier": [17, 300, 2400, 7400, 8000, 2100, 490], "atoms a nm² in a cycle with longer doses of Ru(chd)(CO)3": {"350 °C": {"times as long": [1, 10, 100, 1000], "Ru": [0.15, 1.6, 17, 170]}}, "still_changing_in_the_last_cycle": "225 and 275 °C", "C left in broken ligands by its first dose": [0, 0, 0.026, 0.67, 7.4, 5.7, 4.4]}, "rev-vdW-DF2, if every adsorbate crowds every other": {"50 °C": "no growth of Ru", "75 to 650 °C": "unlimited growth, with solid C favoured"}}, "one_simulated_cycle": {"about": "Cycle 31 of rev-vdW-DF2's simulation at 75 °C, on each nm². Only the largest amounts are given.", "doses": [{"dose": "Ru(chd)(CO)3", "gases_given_off_less_taken_up": {"CO(g)": 0.9, "H2(g)": 0.6, "Ru(chd)(CO)3(g)": -0.37, "C6H6(g)": 0.37}, "left_after_its_purge": {"CO*": 10, "H*": 5.9}}, {"dose": "H2", "gases_given_off_less_taken_up": {"H2(g)": -0.23, "CO(g)": 0.2}, "left_after_its_purge": {"CO*": 9.9, "H*": 6.4}}]}, "simulated_window_up_to_400_°C": {"rev-vdW-DF2": "none", "r²SCAN+rVV10": "none", "optB88-vdW": "none", "RPBE": "250 to 275 °C", "agreement": "The functionals disagree on whether there is one.", "rev-vdW-DF2, if every adsorbate crowds every other": "none", "what the precursor's own deposition leaves of each window if its carbon can also become graphite with no barrier": {"RPBE": "none"}, "self-limited growth, without the window's other conditions": {"rev-vdW-DF2": "none", "r²SCAN+rVV10": "none", "optB88-vdW": "none", "RPBE": "250 to 275 and 375 to 400 °C"}}}